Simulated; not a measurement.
{"formula": "Ba2NiTe3O12", "space_group": "R-3m", "property": "band gap and magnetic moments under pressure", "method": {"name": "r²SCAN+U (U = 2.4 eV on Ni), from cells of slightly less and more volume with the shape and atoms relaxed, at 0 K", "program": "dft", "known_error": "In our tests of r²SCAN on nine mostly stiff crystals without moments, the gap's dE/d ln V was on average 1.0 eV from the measured one and its dE/dP 7 meV per GPa, though a soft crystal's error per GPa can be many times that, and those tests say nothing of a magnet's slopes."}, "notes": ["The slopes leave out spin–orbit coupling, which can change them.", "The remaining notes are on the crystal's structure and ground state.", "In our tests on oxides of divalent Mn or Ni, the gap in r²SCAN with a U was mostly too narrow, by up to 1.8 eV.", "r²SCAN+U can choose the wrong magnetic order, or give one to a crystal that really has none."], "caution": "The crystal's structure or ground state is in some doubt; see the notes after the results.", "values": {"gap_slope_with_pressure_meV_per_GPa": 45.9, "gap_slope_with_log_volume_eV": -4.26, "least_direct_gap_slope_with_log_volume_eV": -4.26, "log_moment_slope_with_log_volume": -0.08, "hydrostatic_bulk_modulus_GPa": 92.8}, "structure": {"cell": {"a": 7.278, "c": 16.966}, "sites": [["Ba", "6c", 0, 0, 0.356], ["Ni", "3a", 0, 0, 0], ["Te", "9d", 0.5, 0, 0.5], ["O", "18h", 0.1315, 0.8685, 0.1904], ["O", "18h", 0.1406, 0.8594, 0.9409]], "relaxed_in": "r²SCAN+U (U = 2.4 eV on Ni)", "starting_structure": "a calculated one from the Alexandria database"}, "ground_state": {"method": "r²SCAN+U", "program": "dft", "energy_above_hull_meV_per_atom": 52, "band_gap_eV": 1.93, "band_gap_with_spin_orbit_eV": 1.93, "magnetic_order": "antiferromagnetic", "kind_of_order_is_decided_in_this_method": false}, "notes_on_the_results": {"notes": ["With 2% less and more volume (steps of 0.02 in ln V), and the shape and atoms relaxed, in the same magnetic order, the pressure changes by +2.01 and −1.70 GPa, which is a bulk modulus of 92.8 GPa. Each 1% of volume changes a by 0.31% and c by 0.39%.", "The r²SCAN+U gap changes by +93 meV when squeezed and by −78 meV when stretched, so dE/d ln V is −4.26 eV and dE/dP is 45.9 meV per GPa.", "The gap stays direct, so the least direct gap has nearly the same slope.", "The integral of the spin density's size, which is 0.12 μB per atom, changes by +0.16% when squeezed and by −0.17% when stretched, so d ln m/d ln V is −0.08.", "The remaining notes are on the crystal's structure and ground state.", "The magnetic order is undecided, since the lowest states are too close to rank with confidence. The spins lie 7.0 Å or more apart and hardly couple, so they would be paramagnetic at all but the lowest temperatures.", "The gap depends on the order: in r²SCAN+U and on the same k-points, another state, with a net moment of 2.0 μB per formula unit, has a gap that is 0.10 eV narrower."]}, "run_times": {"this_property": ["r²SCAN+U relaxation in a fixed cell, 7 runs (36 atoms, 75 k-points, spin-polarised): from 28 s (1 step) to 75 s (7 steps) on 16 vCPUs (AMD EPYC), summing to 6.7 min.", "r²SCAN+U single point with band energies, 3 runs (36 atoms, 75 k-points, spin-polarised): from 35 s (bands at 34 k-points) to 38 s (bands at 14 k-points) on 16 vCPUs (AMD EPYC), summing to 1.8 min.", "Together these used 2.3 vCPU-hours."]}}